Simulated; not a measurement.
{"step": "Al(CH3CH(CH2)CH3)3* → Al(CH3CH(CH2)CH3)2* + CH3CH(CH2)CH3*", "covered_by": "PF3*, 3 in the cell, or 1.9 a nm²", "abbreviations": {"CH3CH(CH2)CH3": "isobutyl, C4H9"}, "face": "RuAl(100)", "about": "Part of a network of reactions for the thermal atomic layer deposition of RuAl on itself. The slab was cut from the crystal at rev-vdW-DF2's lattice (a = 2.993 Å), and is 8.8 Å thick, with its lowest 57% of atoms held and Al outermost. In rev-vdW-DF2 it had the lowest surface energy of 8 endings of 5 low-index faces that aren't polar, each in its smallest cell, at chemical potentials midway between those of the film's equilibria with its two neighbouring solids. In rev-vdW-DF2's tests of this slab with Cl, CO and an adatom, a finer k-mesh than the energies' moved an energy of adsorption by up to 0.02 eV (0.9%), a wider cell (where the site was the same) by 0.02 eV (0.9%), and more held layers by 0.02 eV (1.2%), where the percentages are of those energies' mean size.", "method": "Plane-wave PAW DFT in our DFT code. rev-vdW-DF2 made the structures and vibrations, from starts that learned potentials proposed, and r²SCAN+rVV10, optB88-vdW and RPBE are single points on those structures. optB88-vdW is close kin to rev-vdW-DF2, so their agreement shows little. RPBE has no dispersion, so it binds large fragments too weakly, to the slab and to each other. A star marks what is adsorbed. Energies are electronic, with no zero-point energy unless they say so. PET-MAD ran with D3 dispersion. The layer's copies are spectators, and whatever the equation names is added to them. Every structure has that same count, which stay whole on the slab but are arranged anew, and its energy is taken against the layer alone, as its own search arranged it, which needn't be the lowest way. What is added can squeeze the spectators into the rest of a small cell, which can cost more than on a wide face at this coverage. Only a metal atom that is added, bare or in a complex, may bond to spectators, and not if one of its ligands is their like. Any other bond to one counts as another species, and so as another step. Whether such a layer would form, or last at a process's temperature, isn't tested here. Each reactant and product is at its lowest found, in a cell of its own with the whole layer. But Al(CH3CH(CH2)CH3)3* was sought by landing the free molecule, so a lower form may lie behind a barrier. A path may pass through such a form, and the values still count from the given one.", "the_layer_alone_in_rev-vdW-DF2": {"copies_by_their_bonds": {"F to 1 Al (×2); P to 4 Al": 3}}, "search": "The learned potential PET-MAD began 18 scans and 40 guesses with the bonds half made, tried tops in 128 further arrangements of the spectators, and refined the lowest. A further search put DFT's top on the clean face among the spectators.", "known_errors": ["Against 15 barriers of small molecules on Ru, Rh, Ir and NiAl, derived from measurements (three are those of functionals that match molecular beams, one of them RPBE), the mean absolute error was 0.41 eV (46% of the mean size) in rev-vdW-DF2, 0.50 (55%) in r²SCAN+rVV10, 0.35 (39%) in optB88-vdW and 0.16 (18%) in RPBE. On average rev-vdW-DF2 put the 7 from the gas 0.56 eV (77%) too low, the 5 splittings on the surface 0.29 eV (31%) too low and the 3 recombinations 0.28 eV (22%) too high. In rev-vdW-DF2, 29 differences between them of over 0.2 eV (0.87 on average) were 58% off, and 86% had the right sign. So rev-vdW-DF2 missed our pass mark (0.2 eV and 25%, with differences under 50% off and 85% right in sign). RPBE met it. Trends between faces are barely tested. No measured case had a halogen, a precursor or a large ligand, or was on Mo or a silicide.", "In all 26 whole reactions that were checked against tabulated enthalpies (of metal halides, carbonyls and RuO₄), all four methods put the way from the gaseous precursor to the film too far uphill, by a mean 1.6 to 1.9 eV a molecule (47% to 57% of the mean size). Their spread doesn't show this error, and how it's shared among the steps is unknown.", "That check is of clean faces. Among spectators only two values were checked, water's binding among O on Ru and CO's barrier to burning among O on Rh (with 0.44 of a layer, against the measured 0.5), and the mean absolute error was 0.18 eV (20% of the mean size) in rev-vdW-DF2, 0.33 (37%) in r²SCAN+rVV10, 0.18 (21%) in optB88-vdW and 0.27 (30%) in RPBE. These are too few for a pass.", "A lower arrangement may exist. A fragment that is no step's reactant has seldom had such a start.", "Of 161 random states and tops on covered faces, a search twice as long from another seed found one lower by over 0.1 eV for 29 (18%), by 1.12 eV at most, and only a higher one for 25. It found one for 1 of the 2 that had none.", "In 14 random cases with no spin in the narrower cells, VASP's r²SCAN+rVV10 gave the saddles' heights over their two ends within 0.008 eV of this program's on average (1.0% of their mean size), and 0.04 eV at worst."], "outcome": "Its barrier is unknown, which doesn't show that the step is slow. At the top that was found, a spectator had reacted or been pushed off, or an atom of the slab had left its site. That may mean that the layer leaves it no room or reacts with it, or only that the search failed.", "notes": ["Al(CH3CH(CH2)CH3)3* has no energy on this layer, as no calculation of it there had given one."], "run_times": ["a search for a fragment's layers with the learned potential PET-MAD (154 atoms): 3,158 s on 16 vCPUs (Intel Xeon).", "anneals by molecular dynamics, and relaxations with a learned potential, and not DFT (138 atoms): 117 s on one shared H100.", "relaxations with a learned potential, and not DFT (138 atoms): 4 s on one shared H100.", "rev-vdW-DF2 relaxation of a slab in our DFT code, 4 runs (138 atoms): 100 to 472 s each on 16 vCPUs (AMD EPYC, Intel Xeon).", "rev-vdW-DF2 single point on a slab in our DFT code, with a search for lower electronic states, 3 runs (138 atoms): 39 to 511 s each on 16 vCPUs (AMD EPYC, Intel Xeon).", "a search for a fragment's poses with the learned potential PET-MAD (166 atoms): 1,411 s on 16 vCPUs (AMD EPYC).", "a search for a step's saddles with the learned potential PET-MAD, 3 runs (166 to 178 atoms): 5,255 to 9,215 s each on 16 vCPUs (AMD EPYC, Intel Xeon).", "a search for a fragment's poses among spectators with the learned potential PET-MAD (178 atoms): 2,293 s on 16 vCPUs (AMD EPYC).", "rev-vdW-DF2 search for a saddle and its ends in our DFT code, with the learned potential PET-MAD choosing the steps, 2 runs (178 atoms): 839 to 7,358 s each on 16 vCPUs (Intel Xeon).", "r²SCAN+rVV10 single point on a slab in our DFT code, with a search for lower electronic states, 2 runs (138 to 178 atoms): 170 to 389 s each on 16 vCPUs (AMD EPYC, Intel Xeon).", "optB88-vdW single point on a slab in our DFT code, with a search for lower electronic states, 2 runs (138 to 178 atoms): 63 to 91 s each on 16 vCPUs (AMD EPYC).", "RPBE single point on a slab in our DFT code, with a search for lower electronic states, 2 runs (138 to 178 atoms): 131 to 144 s each on 16 vCPUs (Intel Xeon).", "a run of our DFT code that needed more memory (178 atoms): 718 s on 16 vCPUs (Intel Xeon).", "rev-vdW-DF2 single point on a slab in our DFT code, with a search for lower electronic states (178 atoms): 251 s on 32 vCPUs (AMD EPYC).", "rev-vdW-DF2 force constants of an adsorbate by finite differences in our DFT code, 7 runs (178 atoms): 942 to 5,320 s each on 16 vCPUs (AMD EPYC, Intel Xeon)."]}